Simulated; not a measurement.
{"formula": "CsInF4·2H2O", "space_group": "C2/c", "property": "elastic stiffness", "method": {"name": "r²SCAN, from the stresses under strains of about 1% with the atoms relaxed, at 0 K", "program": "dft", "known_error": "In our tests of r²SCAN on semiconductors and insulators without moments, the bulk modulus was typically 6% from the measured one (167 crystals), and the shear modulus 4%, mostly too high (57)."}, "notes": ["The constants are the independent ones, in Voigt's notation, with x along a and y in the plane of a and b.", "The first three moduli are a polycrystal's, as Hill's means of Reuss's and Voigt's bounds, and they give the sound speeds and the Debye temperature. The hydrostatic bulk modulus is a single crystal's, in the limit of zero pressure. The minimum conductivity is Cahill's estimate of what vibrations alone would carry in the same solid fully disordered, at high temperature, and isn't the crystal's.", "An elastically stable crystal can still have unstable vibrations.", "The remaining notes are on the crystal's structure and ground state.", "The gap in r²SCAN is typically 20 to 30% too narrow, by our tests."], "structure": {"cell": {"a": 12.264, "b": 6.842, "c": 9.277, "beta": 124.09}, "sites": [["Cs", "4e", 0, 0.2223, 0.25], ["In", "4c", 0.25, 0.25, 0], ["O", "8f", 0.1303, 0.3585, 0.7343], ["H", "8f", 0.0512, 0.2796, 0.6506], ["H", "8f", 0.1743, 0.4021, 0.6762], ["F", "8f", 0.0781, 0.1653, 0.9751], ["F", "8f", 0.2344, 0.4726, 0.5785]], "relaxed_in": "r²SCAN", "starting_structure": "a calculated one from the Open Quantum Materials Database"}, "values": {"bulk_modulus_GPa": 25.5, "shear_modulus_GPa": 10.7, "young_modulus_GPa": 28.1, "poisson_ratio": 0.32, "elastically_stable": true, "elastic_constants_GPa": {"C11": 54.1, "C12": 22.5, "C13": 24.8, "C22": 32.4, "C23": 13.6, "C33": 36.2, "C44": 7.9, "C55": 14.1, "C66": 13.6, "C15": 2.2, "C25": 1.8, "C35": 0.7, "C46": 2.4}, "density_g_per_cm3": 3.71, "hydrostatic_bulk_modulus_GPa": 23.7, "bulk_modulus_bounds_GPa": [23.7, 27.2], "shear_modulus_bounds_GPa": [10.1, 11.2], "universal_anisotropy_index": 0.68, "bulk_over_shear_modulus": 2.38, "young_moduli_along_x_y_z_GPa": [30.7, 22.5, 24.3], "linear_compressibilities_along_x_y_z_per_TPa": [0.56, 22.8, 18.7], "longitudinal_sound_speed_km_per_s": 3.27, "transverse_sound_speed_km_per_s": 1.7, "mean_sound_speed_km_per_s": 1.9, "debye_temperature_K": 238, "minimum_lattice_thermal_conductivity_W_per_m_K": 0.66}, "ground_state": {"method": "r²SCAN", "program": "dft", "energy_above_hull_meV_per_atom": 0, "magnetic_order": "none"}, "run_times": {"this_property": ["r²SCAN relaxation in a fixed cell for the elastic constants, 9 runs (24 atoms, 60 k-points): from 5 s (2 steps) to 12 s (5 steps) on 16 vCPUs (AMD EPYC), summing to 81 s."]}}